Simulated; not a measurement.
{"material": "amorphous Ga₁₃In₈Se₇₉", "nominal_atomic_percent": {"Ga": 13.0, "In": 8.0, "Se": 79.0}, "how_its_cells_were_made": "A learned potential (a NEP) cooled 6 melts of about 100 atoms (starting temperature 1200 K) at 0.7 K/ps, under 0.3 GPa, and another, PET-MAD, annealed them. VASP, in r²SCAN+rVV10 without spin, then relaxed each glass's atoms and volume at 0 K. The melts were cooled under a load, which was chosen to bring six trial glasses near their measured densities. So fast a quench leaves more disorder than a real glass has, and the composition may really crystallise or unmix.", "cell": "Number 2 of 6. One cell's values scatter about the glass's.", "atoms_in_the_cell": {"Ga": 14, "In": 8, "Se": 81}, "structure": {"method": "A learned potential's quench, last relaxed in r²SCAN+rVV10 by our DFT code.", "cubic_cell_side_angstrom": 14.501, "positions_angstrom": {"Ga": [[10.38, 13.0, 0.62], [3.25, 10.14, 9.16], [12.1, 3.51, 1.06], [3.57, 7.63, 14.18], [3.52, 3.76, 11.87], [1.29, 13.43, 9.89], [0.65, 11.71, 3.84], [13.07, 11.78, 14.27], [11.06, 13.54, 11.6], [3.44, 0.39, 13.09], [2.4, 7.14, 11.33], [1.88, 0.82, 4.3], [14.12, 14.23, 6.76], [2.98, 12.51, 6.58]], "In": [[12.09, 11.4, 5.69], [5.25, 13.08, 9.45], [9.39, 1.77, 2.36], [0.98, 4.96, 14.39], [4.15, 12.2, 2.83], [10.18, 10.6, 12.8], [12.45, 14.47, 3.08], [1.89, 11.48, 12.72]], "Se": [[13.1, 10.57, 3.51], [6.4, 1.93, 11.08], [9.82, 13.64, 2.82], [11.06, 10.58, 0.73], [5.99, 7.31, 2.37], [4.98, 9.27, 0.87], [10.82, 7.7, 5.3], [1.38, 5.01, 11.72], [2.67, 7.71, 9.02], [11.9, 5.95, 1.47], [4.28, 13.43, 0.41], [11.81, 2.54, 3.35], [1.69, 8.63, 13.02], [6.7, 11.79, 2.65], [8.93, 3.88, 11.74], [11.56, 10.36, 7.98], [12.52, 14.1, 0.32], [3.1, 2.74, 9.75], [8.96, 6.23, 8.69], [12.67, 4.91, 8.42], [4.54, 3.43, 6.15], [8.11, 7.79, 14.17], [4.01, 10.44, 6.93], [8.98, 1.51, 5.88], [5.83, 6.97, 6.66], [3.88, 13.94, 4.84], [1.39, 8.37, 5.81], [8.46, 11.72, 9.94], [7.16, 11.91, 4.96], [12.13, 1.14, 12.09], [6.56, 4.94, 3.61], [0.6, 13.94, 2.8], [5.56, 5.02, 11.93], [5.29, 2.27, 9.06], [3.52, 2.56, 13.91], [13.43, 2.62, 8.95], [5.16, 10.67, 10.49], [3.2, 4.22, 4.3], [7.66, 9.79, 5.74], [0.67, 11.13, 0.47], [0.62, 12.05, 6.31], [6.76, 0.66, 6.08], [4.14, 5.4, 7.31], [12.56, 11.61, 11.91], [2.85, 2.47, 2.84], [1.33, 14.14, 12.22], [12.92, 7.47, 12.59], [2.52, 10.32, 3.34], [9.86, 9.67, 4.67], [5.55, 14.3, 11.86], [8.19, 7.99, 2.01], [8.44, 4.07, 9.3], [8.94, 3.84, 6.13], [13.65, 7.03, 0.41], [1.2, 11.0, 10.13], [0.88, 1.66, 6.25], [4.76, 7.22, 12.02], [6.93, 7.44, 8.67], [6.27, 3.66, 1.65], [13.68, 14.19, 9.1], [9.12, 9.57, 10.72], [3.04, 5.86, 1.11], [0.19, 4.86, 5.25], [11.94, 14.02, 5.72], [8.91, 4.76, 3.95], [12.45, 4.65, 6.13], [9.1, 13.09, 13.07], [0.39, 8.0, 7.92], [6.72, 9.66, 13.79], [10.06, 2.73, 0.08], [0.11, 7.01, 4.36], [14.2, 2.81, 0.23], [7.19, 13.48, 7.73], [12.28, 5.42, 11.81], [4.51, 11.81, 13.01], [12.12, 8.18, 7.38], [3.08, 14.11, 8.42], [6.79, 1.59, 2.54], [9.93, 5.84, 12.22], [11.46, 2.38, 10.23], [10.35, 13.0, 9.36]]}}, "density": {"method": "The volume that VASP's r²SCAN+rVV10 gave after the learned potential's quench.", "known_error": "It was about 4% under the measured density in 32 chalcogenide glasses and films.", "g_per_cm3": 4.52}, "thermal_conductivity": {"method": "Calculated by the harmonic theory of Allen and Feldman, in r²SCAN+rVV10 without spin, by our plane-wave PAW DFT code. That relaxed the cell's atoms again at its volume, to 0.003 eV/Å, and found its force constants by perturbation theory, at 420 eV and Γ. They were interpolated to 4×4×4 wavevectors. The long-ranged forces of the Born charges are left out in this cell, where the filled and empty levels at that k-point, which may be a defect's, lie within 0.5 eV, and the levels there are smeared by 0.05 eV. A mode's diffusivity sums its couplings to the others by the heat flux, and we gave that sum's delta function a Gaussian's standard deviation of 0.37 meV, which is four spacings of the lower half of the modes. The modes have Bose–Einstein statistics, and the structure is frozen at every temperature. Anharmonicity, the long free paths of sound waves, any electrons' heat and a film's interfaces are left out.", "known_error": "It usually reads low, and it failed its check on changes. For about 35 chalcogenide glasses and films at room temperature, it gave a median of about 0.75 of the measured value, and 0.6 to 1.15 for eight in ten. Most bulk selenides read about 0.7, as did Ge₂Sb₂Te₅, the best-measured film, while one laboratory's films and two Te-rich glasses mostly read high. It followed the changes among bulk Ge–Ga–Se glasses, but among like tellurides it did worse than assuming none. Other temperatures are unchecked, and many such glasses soften or crystallise below 600 K.", "at_300_k_w_per_m_k": 0.132, "along_x_y_and_z_at_300_k_w_per_m_k": [0.124, 0.126, 0.146], "by_temperature_w_per_m_k": {"100 K": 0.12, "150 K": 0.127, "200 K": 0.13, "250 K": 0.131, "300 K": 0.132, "400 K": 0.133, "500 K": 0.133, "600 K": 0.133}}, "run_times": ["r²SCAN+rVV10 relaxation, perturbation theory and Allen–Feldman sums in our DFT code (103 atoms): 3,807 s on 16 vCPUs (AMD EPYC)."]}